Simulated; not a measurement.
{"formula": "Rb3Ni2PaO6", "space_group": "C2/m", "property": "magnetic ground state among collinear orders", "method": {"name": "r²SCAN+U (U = 2.4 eV on Ni)", "program": "dft", "known_error": "On oxides and halides with a U in our tests, it told rightly whether a magnet has a net moment or is an antiferromagnet in 158 of 184, missed measured ordered moments by 0.3 μB on average, and gave an order to 10 of 11 that really have none."}, "notes": ["The moments are spins alone, and a site's is that within a sphere whose radius is about 0.4 of its atom's shortest bond.", "A label such as O1 counts that element's sites, in the structure's order.", "The values with spin–orbit coupling rest on a further run, with no atom moved and the spins started along c. All the others leave it out.", "Few compounds of Pa have been made, so a missing competing phase is likelier than usual.", "In our tests on oxides of divalent Mn or Ni, the gap in r²SCAN with a U was mostly too narrow, by up to 1.8 eV.", "With spin–orbit coupling a gap in r²SCAN+U is usually too narrow, so it needn't be nearer the real one than the gap without."], "caution": "Some of these results are doubtful; see the notes after them.", "structure": {"cell": {"a": 5.652, "b": 9.82, "c": 6.693, "beta": 106.15}, "sites": [["Rb", "2a", 0, 0, 0], ["Rb", "4g", 0, 0.3266, 0], ["Ni", "4h", 0, 0.1667, 0.5], ["Pa", "2d", 0, 0.5, 0.5], ["O", "4i", 0.2236, 0, 0.6751], ["O", "8j", 0.2256, 0.3325, 0.6727]], "relaxed_in": "r²SCAN+U (U = 2.4 eV on Ni)", "starting_structure": "a calculated one from the Alexandria database"}, "values": {"magnetic_order": "ferromagnetic", "kind_of_order_is_decided_in_this_method": false, "net_moment_μB_per_formula_unit": 4.0, "magnetisation_T": 0.26, "site_moments_μB": {"Ni": 1.71, "O1": 0.08, "O2": 0.08}, "with_spin_orbit": {"sizes_of_spin_moments_μB": {"Ni": 1.71}, "net_spin_moment_μB_per_formula_unit": 3.99}, "without_it_on_the_same_k_points": {"sizes_of_spin_moments_μB": {"Ni": 1.71}, "net_spin_moment_μB_per_formula_unit": 4.0}, "list_of_orders": [{"order": "spins opposed in none of the Ni–Ni pairs at 3.27 Å and all at 6.70 Å", "energy_meV_per_magnetic_atom": -0.1}, {"order": "parallel spins", "energy_meV_per_magnetic_atom": 0}, {"order": "spins opposed in 1/3 of the Ni–Ni pairs at 3.27 Å and 3/4 at 6.70 Å", "energy_meV_per_magnetic_atom": 1.6}, {"order": "spins opposed in 1/3 of the Ni–Ni pairs at 3.27 Å and 1/4 at 6.70 Å", "energy_meV_per_magnetic_atom": 1.6}, {"order": "spins opposed in all of the Ni–Ni pairs at 3.27 Å and half at 6.70 Å", "energy_meV_per_magnetic_atom": 5.2}]}, "ground_state": {"method": "r²SCAN+U", "program": "dft", "energy_above_hull_meV_per_atom": 130}, "notes_on_the_results": {"notes": ["By their coarse meshes of k-points, the list's energies can be several meV off.", "The magnetic order is undecided, since the lowest states are too close to rank with confidence. One of them has opposed spins and no net moment, and the values are for another.", "No state is clearly lower than this one, of those found from 14 collinear starts. The list's distances and energies, per Ni, are from rougher runs with fewer k-points, on the structure relaxed from parallel spins. With the full k-points, and relaxed only where that promised a gain, the best other state lies 0.1 meV per Ni lower. That is so slight that parallel spins are shown by convention. In the rougher runs, an opposed order at +1.6 meV per Ni has a gap in r²SCAN+U that is 0.08 eV wider than parallel spins'. The list leaves out further states, from +1.7 up."]}}